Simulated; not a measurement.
{"formula": "Ca4PtSn3", "space_group": "Pmm2", "property": "orbital make-up of the electronic states", "method": {"name": "r²SCAN, with Löwdin's projections of the states", "program": "our DFT code", "known_error": "In our tests on 61 crystals, our DFT code and VASP agreed within 0.05 eV on a centre and 1 point on a share nine times in ten, but another choice of orbitals often changes a share by 10 to 60% of itself, and typically moves a centre by 0.1 eV, or by 0.3 for an early metal's d and 0.7 for a metal's p."}, "notes": ["Our DFT code projects the states on free atoms' orbitals, made orthogonal by Löwdin's method, and our own script averages over energy, so counts and shares are approximate.", "A shell's centre is the mean energy of the middle 80% of its filled states, over all its element's atoms, and its marks are the means around their 10% and 90% points. Its count includes its share of the bonds, so a formally empty shell has one too.", "Energies are from the Fermi level, and states are counted down to −12 eV, or −17 for Sn 5s and Sn 5p. A shell may have gaps between its marks, so its centre is a mean and needn't be a level. Weight in a distant band can pull a mark far out, and the centre too.", "Densities of states are of both spins, and are converged to about 5%, except beside narrow peaks and in dips. Those at the Fermi level are averaged over about 0.1 eV, so beside a steep edge they take in its tail.", "The rest of the states lies in shells that aren't named, such as most elements' outer s, or in no orbital, as between the atoms. Most metals' empty p shells aren't projected on, so their neighbours' counts and shares take in part of that weight.", "The empty d shell of Ca is projected on for the shares, and not for the counts.", "The d shell of Ca is wide enough to take in part of the neighbours' states, so its weight at the Fermi level can be too high.", "These states are calculated without spin–orbit coupling, which would split Pt 5d and Sn 5p."], "values": {"filled_shells": {"Pt 5d": {"electrons_per_atom": 9.4, "centre_eV": -3.02, "lower_mark_eV": -3.8, "upper_mark_eV": -2.0}, "Sn 5s": {"electrons_per_atom": 1.6, "centre_eV": -7.49, "lower_mark_eV": -9.3, "upper_mark_eV": -3.7}, "Sn 5p": {"electrons_per_atom": 3.6, "centre_eV": -2.26, "lower_mark_eV": -4.8, "upper_mark_eV": -0.6}}, "states_at_the_fermi_level_per_eV_per_atom": 0.56, "mean_states_per_eV_per_atom_in_ranges_from_the_fermi_level": {"−1.5 to 0 eV": 0.47, "−0.3 to 0 eV": 0.52, "0 to 0.3 eV": 0.53, "0 to 1.5 eV": 0.55}, "shares_at_the_fermi_level_percent": {"Ca 3d": 38, "Sn 5p": 33, "Pt 5d": 7, "Sn 5s": 2, "the rest": 21}, "states_at_the_fermi_level_per_eV_per_atom_of_its_element": {"Ca 3d": 0.42, "Pt 5d": 0.3, "Sn 5s": 0.026, "Sn 5p": 0.49}}, "structure": {"cell": {"a": 4.392, "b": 4.712, "c": 11.163}, "sites": [["Ca", "1a", 0, 0, 0], ["Ca", "1b", 0, 0.5, 0.4631], ["Ca", "1c", 0.5, 0, 0.6998], ["Ca", "1d", 0.5, 0.5, 0.205], ["Pt", "1a", 0, 0, 0.2717], ["Sn", "1b", 0, 0.5, 0.7528], ["Sn", "1c", 0.5, 0, 0.4043], ["Sn", "1d", 0.5, 0.5, 0.9217]], "relaxed_in": "r²SCAN", "starting_structure": "a calculated one from the Alexandria database"}, "ground_state": {"method": "r²SCAN", "program": "our DFT code", "energy_above_hull_meV_per_atom": 85, "magnetic_order": "none"}, "notes_on_the_results": {"notes": ["Within 1.5 eV of the Fermi level the density of states, per eV and atom and averaged over about 0.1 eV, is highest (0.65) at −1.35 eV. Within 1.5 eV of the Fermi level it is lowest (0.34) at −0.75 eV."]}, "run_times": {"this_property": ["Our DFT code, r²SCAN single point with density of states, 2 runs (8 atoms, 256 k-points, 1,260-point k-mesh for the density of states): 34 to 67 s each on 16 vCPUs.", "Of these, the runs added for the analysis of the shells (methods run: r²SCAN) used 18 vCPU-minutes.", "Of these, the runs added for the analysis of the Fermi level (methods run: r²SCAN) used 9.1 vCPU-minutes.", "A calculation may also rest on runs that weren't added for it."]}}